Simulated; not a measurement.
{"formula": "Cd2GeSiP4", "space_group": "I-4", "property": "point defect", "of": {"defect": "Si on Ge's site"}, "method": {"name": "r²SCAN supercell at one k-point, searched from several starting structures in PBEsol, corrected for its size, and set against HSE06's band edges", "program": "VASP 6.6.1, with our DFT code for the band edges and the permittivity, and pydefect 0.10.1 for the correction", "known_error": "This sort of defect wasn't checked systematically, but donors' levels deeper than 0.1 eV were 0.4 eV from measured ones on average, and anion vacancies' 0.6 eV; formation energies were 0.5 eV off for Schottky and Frenkel pairs, nearly all in halides, and a like calculation of neutral oxygen vacancies was 0.8 eV off."}, "notes": ["Charges from +2 to −2 were calculated, in a supercell of 48 atoms whose images lie 10.5 Å apart. There, at one mean-value k-point, away from Γ, VASP relaxed 17 defect structures with PBEsol, and then, with r²SCAN, the best at each charge that the defect held. A relaxation stops, often at its first step in the second functional, once it is predicted to gain under 4 meV more in the first or 8 meV in the second, and that gain is counted. One that runs out of steps may have up to 50 meV left. The size correction (after Kumagai and Oba) uses a static permittivity of 12.5 to 12.8 by axis.", "An electron that might trap itself beside it wasn't sought. Only the nearest neighbours are listed, so longer bonds may be left out.", "The remaining notes are on the crystal's structure and ground state.", "The gap in r²SCAN is typically 20 to 30% too narrow, by our tests."], "caution": "Some of these results are doubtful; see the notes after them.", "structure": {"cell": {"a": 5.728, "c": 10.65}, "sites": [["Cd", "2a", 0, 0, 0], ["Cd", "2c", 0, 0.5, 0.25], ["Ge", "2b", 0, 0, 0.5], ["Si", "2d", 0, 0.5, 0.75], ["P", "8g", 0.2101, 0.2561, 0.628]], "relaxed_in": "r²SCAN", "starting_structure": "a calculated one from the Open Quantum Materials Database"}, "values": {"host_band_gap_eV": 2.08, "stable_charges": [0], "transition_levels": [], "formation_energy_with_fermi_level_at_valence_band_top_eV": {"+2": 0.73, "0": 0.01}, "formation_energy_with_fermi_level_in_mid_gap_eV": 0.01, "growth_for_these_energies": {"favours_the_defect": "most", "chemical_potentials_from_elements_at_0_K_eV": {"Si": -0.53, "Ge": -0.05}, "in_equilibrium_with": ["solid CdSiP₂ from the Materials Project"]}}, "ground_state": {"method": "r²SCAN", "program": "our DFT code", "energy_above_hull_meV_per_atom": 0, "magnetic_order": "none"}, "notes_on_the_results": {"notes": ["Aligned by the mean electrostatic potential, HSE06's valence-band top lies 0.28 eV below r²SCAN's, and its conduction-band bottom 0.18 eV above r²SCAN's, whose gap is 1.63 eV with the supercell's settings. Unless it is said below, a deep level stays put while those edges move, so its depth changes by that edge's shift.", "The defect is neutral at every Fermi level, with no level in the gap. No positive state was found to be stable in the gap (though the crossing (+2/0) lies only 0.36 eV inside the valence band).", "At a charge of 0, it has 4 P at 2.26 Å, where Ge had 4 P at 2.34 Å.", "At a charge of +2 it or the atoms near it can rearrange, but the best such structure that was found misses being stable by 0.72 eV where it comes nearest: it has 4 P at 2.20 to 2.27 Å, where Ge had 4 P at 2.34 Å, and lies 0.4 Å off the site, and 2 P atoms have moved 0.8 Å off their sites, and two P have formed a bond of 2.24 Å.", "With the Fermi level at the valence-band top, the formation energy is 5.36 eV at a charge of −2. By these runs that charge is never stable, and in a larger cell the defect may not keep it."]}, "run_times": {"this_property": ["Our DFT code, r²SCAN single point (8 atoms, 4×4×4 k-mesh): 10 s on 4 vCPUs (AMD EPYC).", "Our DFT code, HSE06 single point with band energies (8 atoms, 4×4×4 k-mesh, bands at 1 k-point): 28 s on 16 vCPUs (AMD EPYC).", "Our DFT code, r²SCAN single point with band energies (8 atoms, 5×5×5 k-mesh, bands at 4 k-points): 7 s on 4 vCPUs (AMD EPYC).", "Our DFT code, r²SCAN DFPT Γ-point phonons, permittivity and Born charges with their ground state (8 atoms, 5×5×5 k-mesh, further k-points of its own for the field's response): 30 s on 16 vCPUs (AMD EPYC).", "pydefect, finite-size charge corrections, 15 runs: 2 to 3 s each on 4 vCPUs, summing to 38 s.", "Its runs, timed or not, include those on the perfect crystal, and any on an element, but not those behind its hull of competing phases."]}}